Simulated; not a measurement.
{"formula": "SrCa4Pd5", "space_group": "P4/mmm", "property": "orbital make-up of the electronic states", "method": {"name": "r²SCAN, with Löwdin's projections of the states", "program": "our DFT code", "known_error": "In our tests on 61 crystals, our DFT code and VASP agreed within 0.05 eV on a centre and 1 point on a share nine times in ten, but another choice of orbitals often changes a share by 10 to 60% of itself, and typically moves a centre by 0.1 eV, or by 0.3 for an early metal's d and 0.7 for a metal's p."}, "notes": ["Our DFT code projects the states on free atoms' orbitals, made orthogonal by Löwdin's method, and our own script averages over energy, so counts and shares are approximate.", "A shell's centre is the mean energy of the middle 80% of its filled states, over all its element's atoms, and its marks are the means around their 10% and 90% points. Its count includes its share of the bonds, so a formally empty shell has one too.", "Energies are from the Fermi level, and states are counted down to −12 eV. A shell may have gaps between its marks, so its centre is a mean and needn't be a level. Weight in a distant band can pull a mark far out, and the centre too.", "Densities of states are of both spins, and are converged to about 5%, except beside narrow peaks and in dips. Those at the Fermi level are averaged over about 0.1 eV, so beside a steep edge they take in its tail.", "The rest of the states lies in shells that aren't named, such as most elements' outer s, or in no orbital, as between the atoms. Most metals' empty p shells aren't projected on, so their neighbours' counts and shares take in part of that weight.", "The empty d shells of Sr and Ca are projected on for the shares, and not for the counts.", "The d shells of Sr and Ca are wide enough to take in part of the neighbours' states, so their weight at the Fermi level can be too high."], "structure": {"cell": {"a": 3.55, "c": 17.645}, "sites": [["Sr", "1a", 0, 0, 0], ["Ca", "2g", 0, 0, 0.2062], ["Ca", "2g", 0, 0, 0.402], ["Pd", "1d", 0.5, 0.5, 0.5], ["Pd", "2h", 0.5, 0.5, 0.1144], ["Pd", "2h", 0.5, 0.5, 0.3045]], "relaxed_in": "r²SCAN", "starting_structure": "a calculated one from the Alexandria database"}, "values": {"filled_shells": {"Pd 4d": {"electrons_per_atom": 9.7, "centre_eV": -2.58, "lower_mark_eV": -3.2, "upper_mark_eV": -1.9}}, "states_at_the_fermi_level_per_eV_per_atom": 0.33, "mean_states_per_eV_per_atom_in_ranges_from_the_fermi_level": {"−1.5 to 0 eV": 0.38, "−0.3 to 0 eV": 0.38, "0 to 0.3 eV": 0.27, "0 to 1.5 eV": 0.43}, "shares_at_the_fermi_level_percent": {"Ca 3d": 32, "Pd 4d": 20, "Sr 4d": 12, "the rest": 36}, "states_at_the_fermi_level_per_eV_per_atom_of_its_element": {"Sr 4d": 0.4, "Ca 3d": 0.26, "Pd 4d": 0.13}}, "ground_state": {"method": "r²SCAN", "program": "our DFT code", "energy_above_hull_meV_per_atom": 29, "magnetic_order": "none"}, "notes_on_the_results": {"notes": ["Within 1.5 eV of the Fermi level the density of states, per eV and atom and averaged over about 0.1 eV, is highest (0.64) at the upper end of that range. Within 1.5 eV of the Fermi level it is lowest (0.23) at +0.35 eV."]}, "run_times": {"this_property": ["Our DFT code, r²SCAN single point with density of states, 2 runs (10 atoms, 300 k-points, 1,444-point k-mesh for the density of states): 20 to 22 s each on 16 vCPUs (AMD EPYC).", "Of these, the runs added for the analysis of the shells (methods run: r²SCAN) used 5.9 vCPU-minutes.", "Of these, the runs added for the analysis of the Fermi level (methods run: r²SCAN) used 5.3 vCPU-minutes.", "A calculation may also rest on runs that weren't added for it."]}}